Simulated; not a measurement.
{"formula": "Ca2PaPuN4", "space_group": "P2/m", "property": "electric field gradients and quadrupole couplings", "method": {"name": "r²SCAN", "program": "dft", "known_error": "In our tests on 74 crystals, none a known magnet or with a U, 83 quadrupole couplings lay typically 10% from the measured ones, but small ones can be far off, and in four salts with nearly degenerate d orbitals Fe's Mössbauer splittings were mostly 1.6 to 3 times too large."}, "notes": ["The gradients are for atoms at rest. Vzz is the tensor's principal value of largest size. A coupling is the size of eQVzz/h, for the isotope's tabulated quadrupole moment Q (Stone, IAEA, INDC(NDS)-0833, 2021). A site's number counts its element's sites in the structure's order.", "Spin–orbit coupling is left out, which can move the gradients at and beside Pa and Pu. In our tests it moved some heavy elements' by next to nothing, and Bi's in Bi₂Se₃ by over half.", "The gradients are those of the magnetic state, whose order, uneven filling of the orbitals or slight distortion can give a site a gradient or an asymmetry that the structure's symmetry forbids. Where it makes a site's atoms differ, the largest is given. An NQR line leaves out the hyperfine field of that order, which would split it.", "The remaining notes are on the crystal's structure and ground state.", "Few compounds of Pa have been made, so a missing competing phase is likelier than usual.", "A partly filled 5f shell has several states in r²SCAN, and a calculation can end in one that is up to 0.1 eV per atom above the lowest, with another gap and another ranking of the magnetic orders. In our tests, r²SCAN's volumes for metals with moments on plutonium ran from 6% too small to 10% too large.", "The ground state's moments on plutonium are the spins alone, without the orbital moments that spin–orbit coupling brings. The real moments on plutonium, and their order, may be quite different, and in many such metals they vanish.", "DFT can miss strong correlation in the 5f bands of protactinium and plutonium, so the real states at the Fermi level may be quite different.", "r²SCAN can give a metal moments that are too large, or that the real one lacks, and can choose the wrong order."], "caution": "Some of these results are doubtful; see the notes after them.", "values": {"sites": {"Ca1": {"Vzz_1e21_V_per_m2": -1.76, "asymmetry": 0.29, "isotope": "43Ca", "quadrupole_coupling_size_MHz": 1.74, "highest_NQR_line_MHz": 0.369}, "Ca2": {"Vzz_1e21_V_per_m2": -0.98, "asymmetry": 0.55, "isotope": "43Ca", "quadrupole_coupling_size_MHz": 0.969, "highest_NQR_line_MHz": 0.201}, "Pa": {"Vzz_1e21_V_per_m2": null}, "Pu": {"Vzz_1e21_V_per_m2": null}, "N1": {"Vzz_1e21_V_per_m2": 0.9, "asymmetry": 0.26, "Vzz_axis": "at 53° to its shortest bond (to Pa)", "isotope": "14N", "quadrupole_coupling_size_MHz": 0.445, "highest_NQR_line_MHz": 0.362}, "N2": {"Vzz_1e21_V_per_m2": 0.86, "asymmetry": 0.52, "Vzz_axis": "at 66° to its shortest bond (to Pa)", "isotope": "14N", "quadrupole_coupling_size_MHz": 0.427, "highest_NQR_line_MHz": 0.376}}}, "structure": {"cell": {"a": 6.05, "b": 3.554, "c": 6.115, "beta": 109.6}, "sites": [["Ca", "1a", 0, 0, 0], ["Ca", "1f", 0, 0.5, 0.5], ["Pa", "1e", 0.5, 0.5, 0], ["Pu", "1g", 0.5, 0, 0.5], ["N", "2m", 0.2801, 0, 0.7734], ["N", "2n", 0.2813, 0.5, 0.2452]], "relaxed_in": "r²SCAN", "starting_structure": "a calculated one from the Alexandria database"}, "ground_state": {"method": "r²SCAN", "program": "dft", "energy_above_hull_meV_per_atom": 36, "magnetic_order": "ferromagnetic"}, "notes_on_the_results": {"notes": ["In 10²¹ V/m², Vzz comes out as +35.4 (asymmetry 0.17) at Pa and +36.3 (asymmetry 0.11) at Pu. That isn't given as a value, since the f shell may be partly filled, and this calculation can't be relied on for which of its orbitals are filled.", "By Löwdin's projections, N1's p orbital along the axis of Vzz holds 1.36 electrons, and the two across it 1.38 each on average; N2's p orbital along the axis of Vzz holds 1.36 electrons, and the two across it 1.37 each on average. These counts move charge from anions to cations, so they compare only between sites with like neighbours, and to about 0.03 electron. In our tests an imbalance of under 0.2 electron followed the gradient poorly.", "At Ca1 and Ca2, a coarser mesh of k-points may change the gradient by up to a quarter, or by 0.04 × 10²¹ V/m² where it is small.", "The remaining notes are on the crystal's structure and ground state.", "The ground state's bands, in r²SCAN, touch or overlap only slightly, and that functional can close a real gap.", "Spin–orbit coupling takes the ground state's density of states at the Fermi level from 0.09 to 0.15 per eV per atom."]}, "run_times": {"this_property": ["r²SCAN single point with electric field gradients, 2 runs (8 atoms, spin-polarised): 86 s (1,458 k-points) and 4.6 min (3,192 k-points) on 16 vCPUs.", "r²SCAN single point (8 atoms, 768 k-points, spin-polarised): 86 s on 16 vCPUs (Intel Xeon).", "Together these used 2.0 vCPU-hours."]}}